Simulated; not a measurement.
{"material": "amorphous SiO₂/largely crystalline HfO₂ with an oxide layer of 50% Lu and 50% V", "family": "dipole layers between amorphous silica and largely crystalline hafnia", "design": {"dopant": "V", "codopant": "Lu", "share": 50}, "added_cations_1e14_per_cm2": {"Lu": 3.63, "V": 3.63}, "method": "Learned potentials made this structure. NEP89 quenched the two films, and PET-MAD relaxed them, and then, with every mass set to 25 u, melted the middle of the stack at 5000 K, held it at 3200 K for 4.5 ps, cooled it to 1400 K in 9 ps and then to 100 K, and relaxed it. r²SCAN at 500 eV (PAW, Γ point, dipole correction) then relaxed it for up to 12 steps, towards 0.12 eV/Å. Atoms tagged 0 stayed where the potentials put them, and those tagged 2 moved as one body. The undoped stacks' and crystalline oxides' values were calculated beforehand in the DFT code, with the same PAW files. A threshold shift is the vacuum step of a blank, which is the same stack with a layer of HfO₂, less this stack's.", "check_against_measurements": "This method missed its check: for six elements, differences between mean shifts were 0.32 V off, where 0.25 was allowed and predicting no change gives 0.44. That supports a large change's direction, and not its size. The other quantities are unchecked. No measured shift was compared for Lu. No measured shift was compared for V.", "limits": "There is no silicon channel, gate metal or fixed charge, and the layer was put at the interface by hand. The potentials have no explicit long-range electrostatics. PET-MAD's energies favour large dipoles more than r²SCAN's do, so it probably exaggerates differences between layers. The slab's free faces can set its gap. The melt's height is fixed by an assumed volume for each oxide, which the added thickness mostly repeats.", "note": "This is one small glass. Its step scatters from glass to glass by 0.6 to 1.2 V, depending on the layer, so only the mean of many is a prediction. A state's shares are as the DFT code divides it among the atoms, and another division would give other shares.", "zero_of_the_shifts": "The blank only adds HfO₂ to HfO₂, which should shift nothing, yet its vacuum step lies 0.26 ± 0.05 V from that of the stack with no layer, for an unknown cause. So the zero of these shifts is unsure by about that much, and those from the blank were mostly more negative than the measured ones. This layer's mean shift is negative from the blank and positive from the stack with no layer, so the calculation doesn't show which way it moves a threshold.", "threshold_shift_of_all_cells_V": {"mean": -0.132, "standard_error": 0.076, "cells": 128, "mean_from_the_stack_with_no_layer": 0.132}, "r2SCAN": {"vacuum_step_hafnia_less_silica_eV": -2.358, "slab_gap_eV": 1.831, "highest_filled_state_shares": {"Si": 0.03, "O": 0.89, "Hf": 0.0, "V": 0.0, "Lu": 0.08}, "lowest_empty_state_shares": {"Si": 0.0, "O": 0.25, "Hf": 0.02, "V": 0.73, "Lu": 0.01}, "threshold_shift_V": 0.574, "largest_force_left_eV_per_angstrom": 0.766, "dopants": {"Lu": {"effective_coordination_number": 5.06, "oxygen_bond_angstrom": 2.2, "share_of_its_oxygens_on_Si": 0.53, "share_of_its_oxygens_on_Hf": 0.41}, "V": {"effective_coordination_number": 3.97, "oxygen_bond_angstrom": 1.735, "share_of_its_oxygens_on_Si": 0.06, "share_of_its_oxygens_on_Hf": 0.76}}, "Si_O_Si_bridges": 44, "oxygens_on_one_Si": 8, "O_O_bonds": 0}, "structure_from_the_learned_potentials": {"cell_angstrom": [10.5, 10.5, 30.0], "elements": "Si Si Si O O Si O Si O O O O O Si O Si O Si O O O Si O O Si O O O O O Si Si Si O Si Si O Si O O O O Si O Si O O O O O Si Si O O O Si Si O O O Si O O Si O O O O O O O O O O Hf O Hf Hf Hf O O Hf O O O O O O Hf Hf O Hf Hf O O Hf Hf O O Hf Hf Hf O O O Hf O Hf O Hf Hf O O O O O Hf O O Hf O O O O O O O O O O Hf O O O O O Hf O O Hf O O O Hf O O O O O V O O Lu V O O O O Lu Lu Lu O O V V O O O", "tags": "011111111000010101011101111100100011001111100111110000000001000010010111211122221121122112212122121221212111221211121122111121211211222121222221111111111111111111111111", "positions_angstrom": [[6.223, 4.49, 6.818], [6.157, 4.314, 9.89], [8.452, 2.873, 10.966], [4.252, 2.276, 12.846], [5.344, 5.57, 15.752], [1.806, 5.154, 10.949], [1.03, 4.992, 9.536], [0.376, 6.869, 12.842], [2.582, 0.386, 13.014], [4.187, 0.811, 6.168], [7.568, 8.087, 6.269], [6.368, 3.982, 8.346], [7.666, 4.291, 6.07], [3.572, 7.716, 11.55], [9.73, 7.758, 7.75], [4.004, 0.769, 12.324], [4.166, 2.169, 8.362], [6.641, 9.828, 12.705], [9.373, 4.705, 8.005], [8.346, 2.799, 12.532], [0.59, 4.981, 18.152], [0.923, 0.295, 13.001], [4.89, 8.663, 6.623], [0.743, 5.43, 12.164], [7.748, 7.037, 12.748], [5.568, 5.793, 9.909], [7.534, 6.989, 11.136], [6.922, 9.9, 11.09], [3.679, 10.112, 8.461], [10.27, 10.38, 7.478], [7.423, 0.088, 9.709], [9.988, 9.17, 8.492], [6.169, 7.696, 7.078], [6.127, 0.39, 8.643], [6.209, 7.225, 10.175], [4.11, 3.652, 12.012], [9.416, 6.224, 5.721], [9.2, 7.764, 6.216], [9.909, 3.216, 10.36], [2.633, 3.813, 11.326], [3.544, 7.715, 13.163], [0.518, 7.879, 11.564], [1.196, 9.118, 10.748], [8.571, 9.499, 9.169], [10.389, 3.931, 9.017], [5.07, 7.977, 11.018], [7.995, 1.545, 10.104], [7.608, 4.188, 10.533], [2.874, 6.392, 10.899], [6.883, 8.294, 13.23], [9.216, 4.729, 6.374], [3.746, 9.859, 6.841], [6.428, 7.874, 8.702], [5.076, 3.48, 6.213], [2.205, 9.547, 6.301], [0.645, 10.102, 6.145], [0.906, 2.618, 6.475], [0.977, 9.071, 9.112], [0.717, 1.18, 5.673], [5.149, 3.444, 10.774], [3.995, 2.358, 6.742], [5.842, 6.102, 6.78], [2.51, 2.918, 6.35], [4.596, 0.791, 9.124], [4.237, 0.818, 10.699], [0.59, 2.769, 8.095], [10.373, 3.712, 5.799], [2.774, 9.006, 10.995], [10.183, 8.895, 5.45], [7.187, 5.719, 13.634], [5.09, 10.246, 12.949], [4.346, 4.856, 13.044], [9.725, 4.677, 22.728], [9.022, 3.304, 19.187], [4.482, 10.033, 19.196], [4.757, 5.903, 20.922], [0.976, 0.542, 23.021], [6.225, 8.451, 24.118], [2.721, 3.204, 24.12], [6.225, 9.924, 22.729], [6.573, 3.916, 19.994], [7.814, 4.65, 18.557], [6.224, 1.952, 22.535], [0.889, 6.113, 20.778], [4.438, 0.675, 20.884], [4.473, 1.907, 24.493], [0.975, 1.912, 24.493], [7.928, 8.609, 20.373], [2.643, 2.103, 20.316], [9.724, 3.206, 24.12], [2.726, 9.927, 22.735], [6.173, 7.343, 20.396], [6.222, 3.203, 24.12], [8.078, 5.081, 16.38], [0.975, 7.16, 24.494], [9.728, 8.455, 24.122], [6.142, 2.058, 20.508], [2.725, 1.955, 22.535], [9.707, 0.419, 19.013], [4.474, 0.54, 23.02], [4.472, 5.789, 23.014], [7.904, 10.085, 19.0], [6.228, 7.201, 22.531], [2.658, 9.187, 18.881], [7.97, 1.908, 24.492], [0.614, 9.576, 18.131], [2.454, 2.815, 16.266], [9.958, 1.943, 20.312], [7.976, 7.158, 24.487], [0.974, 5.794, 23.018], [2.472, 7.712, 20.365], [0.971, 4.354, 24.547], [7.855, 6.047, 20.88], [3.885, 7.73, 15.958], [9.292, 6.997, 13.276], [4.473, 4.349, 24.541], [5.596, 7.396, 16.896], [1.773, 0.06, 16.62], [9.731, 1.957, 22.537], [2.725, 8.453, 24.12], [2.876, 3.773, 18.891], [6.232, 0.779, 18.923], [1.02, 3.465, 20.546], [7.998, 1.018, 20.822], [7.973, 4.35, 24.543], [4.435, 8.474, 20.582], [9.727, 9.927, 22.734], [0.54, 8.47, 19.906], [3.577, 1.278, 18.566], [6.224, 4.674, 22.728], [9.499, 7.196, 20.371], [5.993, 6.151, 18.604], [4.476, 7.156, 24.487], [2.723, 7.204, 22.533], [9.735, 7.206, 22.534], [9.032, 8.993, 17.75], [7.973, 5.789, 23.016], [1.116, 0.823, 20.935], [2.721, 4.677, 22.732], [7.974, 0.539, 23.02], [4.477, 9.597, 24.545], [7.973, 9.599, 24.546], [0.977, 9.603, 24.55], [4.657, 4.654, 19.375], [7.627, 0.203, 13.575], [5.141, 1.188, 16.26], [6.697, 3.274, 14.926], [8.967, 6.378, 18.587], [1.114, 1.847, 18.54], [1.509, 4.844, 19.42], [6.055, 3.567, 17.651], [0.15, 1.52, 13.647], [9.238, 7.227, 16.604], [6.839, 4.978, 15.144], [7.241, 7.609, 16.005], [5.962, 8.755, 18.478], [7.847, 1.509, 16.509], [2.906, 6.182, 19.192], [8.689, 1.751, 14.21], [2.04, 8.792, 15.15], [3.458, 6.095, 14.402], [0.606, 9.479, 13.884], [0.594, 10.481, 11.401], [2.283, 1.618, 17.302], [6.336, 2.242, 16.473], [1.286, 6.847, 14.229], [0.719, 8.139, 16.767], [4.378, 3.162, 20.72]]}, "structure_after_r2SCAN": {"cell_angstrom": [10.5, 10.5, 30.0], "elements": "Si Si Si O O Si O Si O O O O O Si O Si O Si O O O Si O O Si O O O O O Si Si Si O Si Si O Si O O O O Si O Si O O O O O Si Si O O O Si Si O O O Si O O Si O O O O O O O O O O Hf O Hf Hf Hf O O Hf O O O O O O Hf Hf O Hf Hf O O Hf Hf O O Hf Hf Hf O O O Hf O Hf O Hf Hf O O O O O Hf O O Hf O O O O O O O O O O Hf O O O O O Hf O O Hf O O O Hf O O O O O V O O Lu V O O O O Lu Lu Lu O O V V O O O", "tags": "011111111000010101011101111100100011001111100111110000000001000010010111211122221121122112212122121221212111221211121122111121211211222121222221111111111111111111111111", "positions_angstrom": [[6.223, 4.49, 6.818], [6.195, 4.312, 9.888], [8.465, 2.851, 10.854], [4.242, 2.309, 12.864], [5.692, 5.914, 15.567], [1.869, 5.142, 10.882], [1.051, 4.984, 9.504], [0.46, 6.881, 12.757], [2.669, 0.301, 12.969], [4.187, 0.811, 6.168], [7.568, 8.087, 6.269], [6.368, 3.982, 8.346], [7.666, 4.291, 6.07], [3.603, 7.661, 11.428], [9.73, 7.758, 7.75], [4.09, 0.818, 12.304], [4.166, 2.169, 8.362], [6.713, 9.884, 12.696], [9.373, 4.705, 8.005], [8.235, 2.642, 12.387], [1.281, 5.844, 17.219], [0.972, 0.357, 12.917], [4.89, 8.663, 6.623], [0.844, 5.442, 12.13], [7.827, 7.109, 12.611], [5.609, 5.786, 9.97], [7.663, 7.105, 10.998], [6.97, 10.061, 11.108], [3.679, 10.112, 8.461], [10.27, 10.38, 7.478], [7.446, 0.123, 9.654], [9.988, 9.17, 8.492], [6.169, 7.696, 7.078], [6.127, 0.39, 8.643], [6.254, 7.227, 10.154], [4.168, 3.691, 12.01], [9.416, 6.224, 5.721], [9.2, 7.764, 6.216], [9.961, 3.223, 10.386], [2.703, 3.82, 11.3], [3.422, 7.593, 13.029], [0.636, 7.901, 11.511], [1.285, 9.134, 10.695], [8.571, 9.499, 9.169], [10.389, 3.931, 9.017], [5.135, 7.976, 11.029], [8.058, 1.591, 9.897], [7.671, 4.21, 10.479], [2.921, 6.376, 10.716], [6.864, 8.3, 13.115], [9.216, 4.729, 6.374], [3.746, 9.859, 6.841], [6.428, 7.874, 8.702], [5.076, 3.48, 6.213], [2.205, 9.547, 6.301], [0.645, 10.102, 6.145], [0.906, 2.618, 6.475], [0.977, 9.071, 9.112], [0.717, 1.18, 5.673], [5.224, 3.426, 10.803], [3.995, 2.358, 6.742], [5.842, 6.102, 6.78], [2.51, 2.918, 6.35], [4.596, 0.791, 9.124], [4.284, 0.83, 10.706], [0.59, 2.769, 8.095], [10.373, 3.712, 5.799], [2.865, 9.007, 10.905], [10.183, 8.895, 5.45], [7.306, 5.713, 13.315], [5.145, 10.294, 13.01], [4.428, 4.915, 13.01], [10.367, 5.662, 21.837], [9.695, 4.31, 18.422], [5.058, 10.947, 18.269], [5.352, 6.915, 20.047], [1.618, 1.526, 22.13], [6.867, 9.435, 23.227], [3.363, 4.188, 23.229], [6.867, 10.909, 21.838], [7.221, 4.897, 19.153], [8.616, 5.816, 17.979], [6.866, 2.936, 21.644], [1.554, 7.049, 19.879], [5.054, 1.668, 19.981], [5.115, 2.892, 23.602], [1.617, 2.897, 23.602], [8.572, 9.538, 19.366], [3.304, 3.1, 19.526], [10.367, 4.19, 23.229], [3.368, 10.912, 21.843], [6.8, 8.343, 19.501], [6.864, 4.187, 23.229], [8.304, 5.272, 15.961], [1.617, 8.145, 23.603], [10.37, 9.439, 23.231], [6.773, 3.034, 19.603], [3.367, 2.939, 21.644], [10.356, 1.209, 18.328], [5.116, 1.525, 22.129], [5.114, 6.773, 22.122], [8.61, 10.983, 17.846], [6.87, 8.185, 21.64], [3.323, 10.011, 17.994], [8.613, 2.892, 23.6], [1.324, 10.483, 17.326], [3.012, 3.913, 15.403], [10.544, 2.866, 19.458], [8.618, 8.142, 23.596], [1.616, 6.778, 22.126], [3.163, 8.59, 19.47], [1.613, 5.339, 23.656], [8.553, 6.978, 19.944], [4.359, 8.056, 15.446], [9.37, 7.146, 13.132], [5.115, 5.333, 23.65], [6.247, 8.093, 16.13], [2.38, 0.986, 15.806], [10.373, 2.941, 21.645], [3.368, 9.437, 23.229], [3.504, 4.649, 18.029], [6.844, 1.589, 18.149], [1.636, 4.405, 19.663], [8.608, 2.091, 19.986], [8.615, 5.334, 23.651], [5.092, 9.461, 19.721], [10.369, 10.911, 21.842], [1.257, 9.477, 19.189], [3.873, 2.128, 17.796], [6.866, 5.659, 21.837], [10.188, 8.244, 19.479], [6.679, 7.007, 17.834], [5.118, 8.14, 23.596], [3.366, 8.188, 21.642], [10.377, 8.191, 21.643], [9.815, 10.051, 16.609], [8.616, 6.774, 22.124], [1.773, 1.811, 20.028], [3.364, 5.661, 21.84], [8.616, 1.523, 22.129], [5.119, 10.582, 23.654], [8.615, 10.583, 23.655], [1.619, 10.587, 23.659], [5.272, 5.56, 18.532], [7.721, 0.118, 13.673], [5.51, 1.224, 16.067], [6.809, 3.345, 14.736], [9.822, 7.421, 17.711], [1.442, 2.893, 17.415], [2.138, 5.757, 18.535], [6.06, 3.821, 17.291], [0.326, 1.7, 13.44], [10.119, 8.256, 15.443], [7.021, 5.074, 14.886], [7.978, 7.971, 15.441], [6.545, 9.564, 17.577], [8.267, 1.836, 16.226], [3.558, 7.042, 18.285], [8.848, 1.768, 14.071], [2.74, 9.143, 14.534], [3.571, 5.979, 14.523], [0.625, 9.612, 13.893], [0.692, 10.506, 11.342], [2.731, 2.607, 16.422], [6.581, 2.45, 16.338], [1.19, 7.002, 14.22], [1.59, 8.832, 16.327], [5.011, 4.179, 19.969]]}, "run_times": ["melt and quench of 2 cells with the learned potential PET-MAD, 64 runs (168 atoms): 2,407 to 5,410 s each on 4 vCPUs (AMD EPYC, Intel Xeon).", "r²SCAN relaxation, 128 runs (168 atoms): 108 to 1,601 s each on 16 vCPUs (AMD EPYC, Intel Xeon).", "HSE06 single point, 4 runs (168 atoms): 664 to 1,218 s each on 16 vCPUs (AMD EPYC, Intel Xeon)."]}